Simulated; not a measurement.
{"formula": "C7H13IO5", "space_group": "C2", "property": "spin–orbit splittings at the band edges", "method": {"name": "r²SCAN with spin–orbit coupling", "program": "dft", "known_error": "In our tests on 11 semiconductors with no atom heavier than tellurium, r²SCAN's split-off energies were typically 5% under the measured ones (in Carrier and Wei, arXiv:cond-mat/0403409), while its gaps are usually too narrow, and its spin splittings have had only one test against measurement (Sakano et al., arXiv:1205.3005)."}, "notes": ["The bands, and so the gap, were made self-consistent with spin–orbit coupling, with no atom moved.", "Coordinates of k are in the reciprocal axes of the conventional cell.", "The remaining notes are on the crystal's structure and ground state.", "In a crystal of molecules, the gap in r²SCAN+rVV10 was typically 35 to 45% narrower than by G₀W₀ in our tests."], "structure": {"cell": {"a": 16.471, "b": 4.451, "c": 15.262, "beta": 119.01}, "sites": [["C", "4c", 0.0124, 0, 0.3141], ["C", "4c", 0.024, 0.1398, 0.2312], ["C", "4c", 0.0678, 0.9767, 0.685], ["C", "4c", 0.0633, 0.3253, 0.8366], ["C", "4c", 0.1481, 0.1311, 0.8651], ["C", "4c", 0.1574, 0.0867, 0.7715], ["C", "4c", 0.224, 0.3497, 0.6867], ["H", "4c", 0.0245, 0.6181, 0.9013], ["H", "4c", 0.0774, 1.0035, 0.1466], ["H", "4c", 0.0712, 0.8725, 0.6226], ["H", "4c", 0.0654, 0.5163, 0.7926], ["H", "4c", 0.0833, 0.2946, 0.2634], ["H", "4c", 0.111, 0.2383, 0.0383], ["H", "4c", 0.1377, 0.9127, 0.8911], ["H", "4c", 0.173, 0.2798, 0.6108], ["H", "4c", 0.1903, 0.0138, 0.1063], ["H", "4c", 0.2125, 0.9225, 0.7872], ["H", "4c", 0.2174, 0.6928, 0.2829], ["H", "4c", 0.2359, 0.6001, 0.0108], ["H", "4c", 0.2497, 0.573, 0.6834], ["O", "4c", 0.0408, 0.9135, 0.1764], ["O", "4c", 0.0605, 0.4308, 0.9224], ["O", "4c", 0.1422, 0.144, 0.1045], ["O", "4c", 0.1843, 0.3709, 0.7507], ["O", "4c", 0.2305, 0.2636, 0.9424], ["I", "4c", 0.1336, 0.8089, 0.4328]], "relaxed_in": "r²SCAN+rVV10", "starting_structure": "a measured one from the Crystallography Open Database"}, "values": {"r²SCAN_gap_without_the_coupling_eV": 4.05, "r²SCAN_gap_with_the_coupling_eV": 3.94, "valence_top_at": "near k = (0.3, 0.01, −0.63)", "conduction_bottom_at": "near k = (0.04, 0.54, −0.08)", "valence_spin_splitting_meV": 39, "valence_spin_splitting_coefficient_α_eV_Å": 0.19, "conduction_spin_splitting_meV": 25}, "ground_state": {"method": "r²SCAN+rVV10", "program": "dft", "energy_above_hull_meV_per_atom": 223, "magnetic_order": "none"}, "notes_on_the_results": {"notes": ["Without the coupling, neither edge is a threefold level that lies clear of the other bands, so no split-off energy is given.", "Spins at the valence edge: the band's two branches lie 39 meV apart. The edge lies 0.116 Å⁻¹ from the zone-boundary point k = (0, 0, 0.5), where time reversal makes them meet, and 8.6 meV higher than the band there. Near that point they part by 2αk, with a linear coefficient α of 0.19 eV Å along [1 0 0], 0.15 along [0 1 0], and next to nothing at right angles to both. The spins mix Rashba's pattern with a radial one. Their component along any one axis makes up at most 73% of their squared length, with each direction of k weighted by its splitting squared. But the spin–orbit field that splits the branches keeps less to one axis than the spins do, since they follow it more fully along some axes than along others. The field's share, which is the largest α² over the sum of α² along α's three principal axes, is 61%, and counts as the overall share. Rashba's pattern makes up 29% of the spins' squared length, with the same weights.", "Spins at the conduction edge: the band's two branches lie 25 meV apart, with their spins roughly along [0 1 0]. The edge is a valley away from the k-points at which time reversal makes them meet, so it has no linear coefficient. Of such points the band comes nearest to the edge at the zone-boundary point k = (0.5, 0.5, 0), 21 meV higher, near which its branches part by 2αk, with α of 0.13 eV Å roughly along [1 −1 0] and next to nothing across it.", "The remaining notes are on the crystal's structure and ground state.", "Its volume ends 6% smaller than in the measured structure from which it began. The calculation leaves out thermal and zero-point expansion."]}, "run_times": {"this_property": ["r²SCAN single point, 2 runs (52 atoms): 9 s (20 k-points) and 54 s (108 k-points) on 16 vCPUs (Intel Xeon).", "r²SCAN single point with band energies, 3 runs (52 atoms, 20 k-points): from 18 s (bands at 11 k-points) to 45 s (bands at 63 k-points) on 16 vCPUs (Intel Xeon), summing to 96 s.", "r²SCAN+SOC single point with band energies (52 atoms, 20 k-points, with a search for the band edges over many further k-points): 58 s on 16 vCPUs (AMD EPYC).", "Together these used 58 vCPU-minutes."]}}